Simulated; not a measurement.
{"formula": "LaCoIn", "space_group": "C2/m", "property": "relaxed structure and formation energy", "method": {"name": "r²SCAN", "program": "dft", "known_error": "On magnetic metals in our tests, it missed measured formation enthalpies by 0.08 eV per atom and volumes by 2% on average. Its competing phases and elements may have used one too. Put on one zero, their energies agreed within 0.13 meV per atom in nine of ten, but about one magnetic run in fifty ended in another state."}, "notes": ["A learned potential took the relaxation's first steps, and DFT finished it. No distortion of lower symmetry was looked for, except any that an order of spins or orbitals brings, so the crystal may be unstable against one.", "The hull is built from a list of measured and predicted phases of these elements, in the same method. Most of those were relaxed by a learned potential and then loosely by DFT, which in a few left the potential's cell as it was.", "In our tests the cohesive energies of 22 transition metals missed by 0.4 eV per atom on average, and a compound carries its elements' errors in proportion.", "The states at the Fermi level are averaged over about 0.1 eV.", "The formation energy is relative to double hcp La, ferromagnetic fcc Co (lower in r²SCAN than its usual form) and tetragonal In.", "r²SCAN puts the magnetic metals Cr, Fe and Co too low in energy beside many of their compounds, so one that has been made can seem unstable, most of all where that element is among its competing phases. In our tests, the formation energies of CoSb, Co₂P, Zr₂Co, HfCo₂, FeGe, FeSi and Cr₃Si lay about 0.1 to 0.2 eV per atom above measured ones, but those of Pt's alloys with Cr or Fe (CrPt₃, FePt, FePt₃ and Fe₃Pt) lay about as far below.", "r²SCAN can give a metal moments that are too large, or that the real one lacks, and can choose the wrong order."], "structure": {"cell": {"a": 11.979, "b": 4.566, "c": 5.059, "beta": 101.81}, "sites": [["La", "4i", 0.1324, 0, 0.3103], ["Co", "4i", 0.2037, 0, 0.9071], ["In", "4i", 0.4159, 0, 0.2056]], "relaxed_in": "r²SCAN", "before_relaxation": {"source": "a calculated one from the Alexandria database", "space_group": "C2/m", "cell": {"a": 11.936, "b": 4.592, "c": 5.059, "beta": 102.22}, "sites": [["La", "4i", 0.1338, 0, 0.3136], ["Co", "4i", 0.2028, 0, 0.8862], ["In", "4i", 0.4149, 0, 0.2049]]}}, "values": {"formation_energy_eV_per_atom": -0.329, "energy_above_hull_meV_per_atom": 111, "cohesive_energy_eV_per_atom": 4.01, "band_gap_eV": 0.0, "states_at_fermi_level_per_eV_per_atom": 0.5, "unenhanced_sommerfeld_coefficient_mJ_per_K2_per_mol_of_atoms": 1.18, "density_g_per_cm3": 7.67, "volume_Å3_per_atom": 22.57, "magnetic_order": "antiferromagnetic", "kind_of_order_is_decided_in_this_method": true, "net_moment_μB_per_formula_unit": 0.0, "dimensions_of_bonding": 3, "is_polar": false, "nearest_neighbours_Å": {"La–Co": 2.37, "Co–In": 2.68}, "neighbours": {"La": "4 Co (1 at 2.37, 1 at 2.96 and 2 at 3.34 Å, the nearest two 143° apart), 7 In at 3.41 to 3.54 Å and 4 La (2 at 3.82, 1 at 3.98 and 1 at 4.03 Å) [1 more Co at 3.95 Å]", "Co": "4 La (1 at 2.37, 1 at 2.96 and 2 at 3.34 Å), 2 Co at 2.63 Å and 3 In (1 at 2.68 and 2 at 2.69 Å)", "In": "3 Co (1 at 2.68 and 2 at 2.69 Å), 2 In at 3.18 and 3.24 Å and 7 La at 3.41 to 3.54 Å"}, "lowest_mixture_of_other_formulas": [{"formula": "LaIn", "space_group": "I4/mmm", "share_of_atoms": 0.667, "formation_energy_eV_per_atom": -0.66, "structure_is_from": "our own calculations"}, {"formula": "Co", "share_of_atoms": 0.333}], "energy_above_that_mixture_meV_per_atom": 111}, "notes_on_the_results": {"notes": ["Learned potentials relaxed some other structures of this formula and put them higher, and DFT didn't calculate them. The nearest is in space group P-62m, and is estimated to lie about 110 meV per atom higher.", "The relaxed crystal is itself among the listed phases, one from Alexandria."]}, "run_times": {"relaxation_and_ground_state": ["The learned potential PET-OMat, first guess at the structure, which DFT may not use (6 atoms): 12 s on 4 vCPUs (AMD EPYC).", "r²SCAN single point, 2 runs (6 atoms): 12 s (75 k-points, spin-polarised) and 15 s (384 k-points, light settings) on 4 vCPUs (AMD EPYC).", "r²SCAN single point, 18 runs (spin-polarised): from 12 s (12 atoms, 192 k-points, light settings) to 53 s (12 atoms, 384 k-points) on 16 vCPUs (AMD EPYC), summing to 6.7 min.", "r²SCAN relaxation, 3 runs (spin-polarised): from 30 s (6 atoms, 336 k-points, 8 steps) to 69 s (12 atoms, 144 k-points, 9 steps) on 16 vCPUs (AMD EPYC), summing to 2.2 min.", "r²SCAN single point with band energies (12 atoms, 384 k-points, bands at 241 k-points, spin-polarised): 62 s on 16 vCPUs (AMD EPYC).", "Together these used 2.7 vCPU-hours."]}}